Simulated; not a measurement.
{"formula": "Ba3As2P4O16", "space_group": "C2/c", "property": "point defect", "of": {"defect": "Cl on O's site", "site": ["O", "8f", 0.0838, 0.07, 0.072]}, "method": {"name": "HSE06 supercell at one k-point, with the atoms held where r²SCAN left them after a search in PBEsol, and corrected for its size", "program": "VASP 6.6.1, with our DFT code for the band gap and the permittivities, and pydefect 0.10.1 for the correction"}, "notes": ["Only the nearest neighbours are listed, so longer bonds may be left out.", "The remaining notes are on the crystal's structure and ground state.", "The gap in r²SCAN is typically 20 to 30% too narrow, by our tests."], "caution": "Some of these results are doubtful; see the notes after them.", "values": {"host_band_gap_eV": 6.17, "stable_charges": null, "transition_levels": [{"charges": "+1/-1", "above_valence_band_eV": null, "below_conduction_band_eV": null}]}, "structure": {"cell": {"a": 20.761, "b": 8.51, "c": 8.934, "beta": 107.73}, "sites": [["Ba", "4e", 0, 0.0321, 0.25], ["Ba", "8f", 0.2125, 0.0695, 0.7742], ["As", "8f", 0.0946, 0.4818, 0.6779], ["P", "8f", 0.1185, 0.2011, 0.0099], ["P", "8f", 0.1413, 0.3057, 0.4436], ["O", "8f", 0.0657, 0.2972, 0.3834], ["O", "8f", 0.0838, 0.07, 0.072], ["O", "8f", 0.0844, 0.3641, 0.0389], ["O", "8f", 0.1027, 0.1924, 0.8319], ["O", "8f", 0.163, 0.381, 0.6169], ["O", "8f", 0.1647, 0.4337, 0.339], ["O", "8f", 0.1823, 0.1588, 0.4561], ["O", "8f", 0.1945, 0.2054, 0.0928]], "relaxed_in": "r²SCAN", "starting_structure": "a guess, made by putting other elements into another crystal's structure, and relaxing or resizing it with learned potentials"}, "ground_state": {"method": "r²SCAN", "program": "our DFT code", "energy_above_hull_meV_per_atom": 0, "magnetic_order": "none"}, "notes_on_the_results": {"notes": ["Charges from +1 to −1 were calculated, in a supercell of 100 atoms whose images lie 11.2 Å apart. There, at one mean-value k-point, away from Γ, VASP relaxed 13 defect structures with PBEsol, and then, with r²SCAN, the best at each charge that the defect held. A relaxation stops, often at its first step in the second functional, once it is predicted to gain under 4 meV more in the first or 8 meV in the second, and that gain is counted. One that runs out of steps may have up to 50 meV left. The size correction (after Kumagai and Oba) uses a static permittivity of 7.0 to 10.0 by axis. Of three sites it is on the one that is lowest at a charge of +1, by 0.74 and 0.86 eV in PBEsol. Its other charges were started only there, and on another site its levels may differ. Of the eight sites that O has, only three were calculated.", "VASP then ran HSE06 on three of the defect's structures and on the perfect cell, with the atoms held. Those are the states that were stable in r²SCAN or might become so, and the hybrid hasn't tested any other charge. The valence-band top is the perfect cell's highest level, moved by r²SCAN's step from its k-point to the true top, and the gap of 6.2 eV is HSE06's by our DFT code.", "The study in r²SCAN has these doubts. At a charge of −1, but for the move of the conduction-band bottom to HSE06's, electrons are bound hardly more deeply than in the perfect crystal, if at all, and may lie on the host. So that charge isn't counted. Whether a charge more negative than +1 is stable isn't known, since that turns on an energy that this method can't give. The hybrid ran only on its structures, so a level beside a charge of −1 isn't settled here either.", "As the Fermi level rises through the gap, the defect's charge seems to go from +1 to −1. (+1/−1) isn't settled, and came out 4.25 eV above the valence-band top and 1.92 eV below the conduction-band bottom. It takes more than one electron at once (negative U), and there the charge 0 lies 0.12 eV higher.", "Counting from the valence-band top, the study from r²SCAN's energies, in the same gap, has (+1/−1) at 4.17 eV. Not all of that study's levels are settled.", "At a charge of +1, it has 1 P at 2.08 Å and 1 Ba at 3.00 Å, where O had 1 P at 1.52 Å and 1 Ba at 2.71 Å, and lies 0.3 Å off the site. At a charge of −1, it has 7 O at 2.83 to 3.33 Å, 3 Ba at 2.86 to 2.96 Å and 2 P at 3.17 to 3.34 Å, where O had 1 P at 1.52 Å, 5 O at 2.52 to 3.53 Å and 3 Ba at 2.71 to 3.00 Å, and lies 0.7 Å off the site, and one P atom has moved 1.1 Å away from the defect's site.", "At a charge of −1 at least one starting structure didn't settle, or rearranged the whole cell, and is left out.", "HSE06 often makes so wide a gap too narrow, by a few tenths of an eV or, in the widest, by over 2 eV, so levels may lie further from one edge or both than is given, and one just inside the true gap may be missed."], "on_the_method": {"known_error": "Twenty donors' levels were 0.13 eV from measured ones on average, but the eight deeper than 0.1 eV were 0.3 off and the worst 1.2."}}, "run_times": {"this_property": ["Our DFT code, r²SCAN single point (50 atoms, 15 k-points): 16 s on 16 vCPUs (Intel Xeon).", "Our DFT code, HSE06 single point with band energies (50 atoms, 9 k-points, bands at 3 k-points): 8.6 min on 16 vCPUs (Intel Xeon).", "Our DFT code, r²SCAN single point with band energies (50 atoms, 36 k-points, bands at 4 k-points): 11 s on 16 vCPUs (AMD EPYC).", "Our DFT code, r²SCAN DFPT Γ-point phonons, permittivity and Born charges with their ground state (50 atoms, 15 k-points, further k-points of its own for the field's response): 4.7 min on 16 vCPUs (Intel Xeon).", "pydefect, finite-size charge corrections, 14 runs: 2 to 4 s each on 4 vCPUs (AMD EPYC), summing to 33 s.", "Its runs, timed or not, include those on the perfect crystal, and the semilocal search for the defect's structures."]}}